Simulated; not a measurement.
{"formula": "GdNpO4", "space_group": "P4/mmm", "property": "relaxed structure and formation energy", "method": {"name": "r²SCAN+U (U = 1 eV on Np)", "program": "dft", "known_error": "On 18 oxides and halides of Np and Pu in our tests, each left out of the fit of its elements' energies, it missed measured formation enthalpies by 0.04 eV per atom on average, but, partly against estimated enthalpies, it put some halides 0.05 to 0.27 too low."}, "notes": ["A learned potential took the relaxation's first steps, and DFT finished it. No distortion of lower symmetry was looked for, except any that an order of spins or orbitals brings, so the crystal may be unstable against one.", "The values with spin–orbit coupling rest on a further run, with no atom moved and the spins started along c. All the others leave it out.", "The hull is built from a list of measured and predicted phases of these elements, in the same method. Most of those were relaxed by a learned potential and then loosely by DFT, which in a few left the potential's cell as it was.", "The energies of the metals with a U, and of O₂, F₂ and Cl₂, each have a shift that is fitted to measured formation enthalpies.", "The formation energy is relative to ferromagnetic hcp Gd, Np's fitted energy and O₂'s fitted energy.", "The moments on neptunium are the spins alone, without the orbital moment, which opposes the spin and is usually as large or larger. The real moments on neptunium, and their order, may be quite different, or they may vanish.", "Neptunium has no stable isotope, so this crystal is radioactive.", "The formation energy isn't corrected for spin–orbit coupling.", "In our tests on NpO₂ and PuO₂, the gap in r²SCAN+U was 0.9 to 1.4 eV too narrow (against the measured gaps in McCleskey et al., J. Appl. Phys. 113, 013515, 2013).", "With spin–orbit coupling a gap in r²SCAN+U is usually too narrow, so it needn't be nearer the real one than the gap without.", "r²SCAN+U can choose the wrong magnetic order, or give one to a crystal that really has none."], "caution": "Some of these results are doubtful; see the notes after them.", "values": {"formation_energy_eV_per_atom": -3.536, "energy_above_hull_meV_per_atom": 7, "band_gap_eV": 0.82, "gap_is_direct": false, "least_direct_gap_eV": 0.94, "density_g_per_cm3": 9.86, "volume_Å3_per_atom": 12.87, "magnetic_order": "ferromagnetic", "kind_of_order_is_decided_in_this_method": true, "net_moment_μB_per_formula_unit": 9.0, "band_gap_with_spin_orbit_eV": 0.65, "dimensions_of_bonding": 3, "is_polar": false, "nearest_neighbours_Å": {"Np–O": 2.28, "Gd–O": 2.37}, "neighbours": {"Gd": "8 O at 2.37 Å [GdO₈ cube]", "Np": "8 O at 2.28 Å [NpO₈ cube]", "O": "2 Np at 2.28 Å and 2 Gd at 2.37 Å"}, "shortest_distances_of_other_pairs_Å": {"Gd–Gd": 3.78, "Np–Np": 3.78, "Gd–Np": 3.8}, "lowest_mixture_of_other_formulas": [{"formula": "Gd2NpO6", "space_group": "C2/c", "share_of_atoms": 0.6, "formation_energy_eV_per_atom": -3.497, "structure_is_by_analogy": true}, {"formula": "GdNp3O8", "space_group": "Cmmm", "share_of_atoms": 0.4, "formation_energy_eV_per_atom": -3.611, "structure_is_by_analogy": true}], "energy_above_that_mixture_meV_per_atom": 7}, "structure": {"cell": {"a": 3.78, "c": 5.404}, "sites": [["Gd", "1a", 0, 0, 0], ["Np", "1d", 0.5, 0.5, 0.5], ["O", "4i", 0, 0.5, 0.2655]], "relaxed_in": "r²SCAN+U (U = 1 eV on Np)", "before_relaxation": {"source": "a calculated one, made by putting other elements into a structure from the Materials Project or the Crystallography Open Database and relaxing it with the learned potential PET-OMat", "space_group": "P4/mmm", "cell": {"a": 3.786, "c": 5.422}, "sites": [["Gd", "1a", 0, 0, 0], ["Np", "1d", 0.5, 0.5, 0.5], ["O", "4i", 0, 0.5, 0.2659]]}}, "notes_on_the_results": {"notes": ["Through its 8 O, Gd shares edges with 4 Gd and 8 Np. Through its 8 O, Np shares edges with 8 Gd and 4 Np.", "Another structure of this formula, one built by analogy with a form of GdPaO₄, in space group I4_1/amd, lies 4 meV per atom above the crystal, which counts as a tie, and has nearly the same volume.", "Occupations of the f shells' natural orbitals, out of 1 for each spin, with U = 1 eV on Np: Np, majority 0.98 × 2, 0.23 × 3, 0.12, 0.11 and minority 0.21, 0.11 × 3, 0.07, 0.05 × 2. These 5f orbitals are found without spin–orbit coupling, which would mix them, so the real states are combinations of them.", "The electrons with a U may settle in several states, and this is the lowest that a search found in this cell.", "The band gap is indirect, from M to Z. Both edges of the gap belong to the majority spin. The least direct gap within one spin lies at M."]}, "run_times": {"relaxation_and_ground_state": ["r²SCAN+U single point, 16 runs (spin-polarised): from 10 s (6 atoms, 64 k-points, light settings) to 1.8 min (24 atoms, 64 k-points, light settings) on 4 vCPUs, summing to 9.8 min.", "r²SCAN+U single point (24 atoms, 64 k-points, spin-polarised, light settings): 24 s on 16 vCPUs (AMD EPYC).", "r²SCAN+U search for the lowest filling of the orbitals, 2 runs (6 atoms, 32 k-points, spin-polarised, light settings): 6 to 7 s each on 4 vCPUs.", "r²SCAN+U relaxation (6 atoms, 256 k-points, spin-polarised, 6 steps): 79 s on 4 vCPUs (Intel Xeon).", "r²SCAN+U single point with band energies, 3 runs (6 atoms, spin-polarised): from 16 s (150 k-points, bands at 14 k-points) to 48 s (512 k-points, bands at 157 k-points) on 4 vCPUs (Intel Xeon), summing to 1.7 min.", "r²SCAN+U+SOC single point with band energies (6 atoms, 150 k-points, bands at 14 k-points): 58 s on 4 vCPUs (Intel Xeon).", "r²SCAN+U+SOC single point with band energies (6 atoms, 150 k-points, with a search for the band edges over many further k-points): 22 s on 16 vCPUs (AMD EPYC).", "Together these used 68 vCPU-minutes."]}}